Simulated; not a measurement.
{"formula": "Sr2Hf7O16", "space_group": "R-3", "property": "shifts of the vibrations at Γ with pressure", "method": {"name": "harmonic modes at Γ, from force constants by perturbation theory in r²SCAN, in cells with 2% less and more volume, with the shape and atoms relaxed", "program": "The DFT code, with our own scripts for the modes and their slopes", "known_error": "In our tests on 14 insulators without moments, half of 62 measured slopes, all under 10 cm⁻¹ per GPa, were met within 0.4, and nine in ten within 1.1."}, "notes": ["A Grüneisen parameter is −d ln ν/d ln V, and a slope is that times the frequency over the bulk modulus, both at zero pressure and 0 K.", "In our tests, two codes' Grüneisen parameters differed by up to 0.15 for lines above 170 cm⁻¹, and mostly by up to 0.4 for those from 90 to 150, and none under 90 was compared. For a line near 90 cm⁻¹ that pressure softens fast, they were −5.9 and −4.4.", "Polar modes are taken at their transverse frequencies.", "The values leave out spin–orbit coupling.", "The remaining notes are on the crystal's structure and ground state.", "The gap in r²SCAN is typically 20 to 30% too narrow, by our tests."], "values": {"highest_mode_slope_cm-1_per_GPa": 4.9, "highest_mode_gruneisen_parameter": 1.23, "least_gruneisen_parameter_of_modes_from_50_cm-1": 0.9, "modes": [{"frequency_cm-1": 97, "symmetry": "Eu", "allowed_in": "infrared", "gruneisen_parameter": 0.9, "slope_cm-1_per_GPa": 0.4, "kinetic_energy_and_motion": "Hf 49%, Sr 43%"}, {"frequency_cm-1": 97, "symmetry": "Eg", "allowed_in": "Raman", "gruneisen_parameter": 1.2, "slope_cm-1_per_GPa": 0.6, "kinetic_energy_and_motion": "Hf 96%"}, {"frequency_cm-1": 102, "symmetry": "Au", "allowed_in": "infrared", "gruneisen_parameter": 3.5, "slope_cm-1_per_GPa": 1.8, "kinetic_energy_and_motion": "Hf 83%"}, {"frequency_cm-1": 120, "symmetry": "Eu", "allowed_in": "infrared", "gruneisen_parameter": 1.5, "slope_cm-1_per_GPa": 0.9, "kinetic_energy_and_motion": "Hf 90%"}, {"frequency_cm-1": 126, "symmetry": "Ag", "allowed_in": "Raman", "gruneisen_parameter": 3.3, "slope_cm-1_per_GPa": 2.1, "kinetic_energy_and_motion": "Hf 68%, Sr 25%"}, {"frequency_cm-1": 128, "symmetry": "Eg", "allowed_in": "Raman", "gruneisen_parameter": 0.9, "slope_cm-1_per_GPa": 0.6, "kinetic_energy_and_motion": "Hf 79%, Sr 17%"}, {"frequency_cm-1": 140, "symmetry": "Ag", "allowed_in": "Raman", "gruneisen_parameter": 2.4, "slope_cm-1_per_GPa": 1.7, "kinetic_energy_and_motion": "Sr 54%, Hf 44%"}, {"frequency_cm-1": 154, "symmetry": "Au", "allowed_in": "infrared", "gruneisen_parameter": 2.5, "slope_cm-1_per_GPa": 2.0, "kinetic_energy_and_motion": "Hf 64%, Sr 31%"}, {"frequency_cm-1": 162, "symmetry": "Eu", "allowed_in": "infrared", "gruneisen_parameter": 1.7, "slope_cm-1_per_GPa": 1.4, "kinetic_energy_and_motion": "Hf 62%, Sr 27%"}, {"frequency_cm-1": 167, "symmetry": "Eg", "allowed_in": "Raman", "gruneisen_parameter": 2.1, "slope_cm-1_per_GPa": 1.8, "kinetic_energy_and_motion": "Hf 48%, Sr 45%"}, {"frequency_cm-1": 177, "symmetry": "Ag", "allowed_in": "Raman", "gruneisen_parameter": 1.58, "slope_cm-1_per_GPa": 1.4, "kinetic_energy_and_motion": "Hf 78%"}, {"frequency_cm-1": 184, "symmetry": "Eg", "allowed_in": "Raman", "gruneisen_parameter": 2.11, "slope_cm-1_per_GPa": 2.0, "kinetic_energy_and_motion": "Hf 53%, Sr 37%"}, {"frequency_cm-1": 194, "symmetry": "Au", "allowed_in": "infrared", "gruneisen_parameter": 1.91, "slope_cm-1_per_GPa": 1.9, "kinetic_energy_and_motion": "Hf 56%, Sr 23%, O 21%"}, {"frequency_cm-1": 201, "symmetry": "Eu", "allowed_in": "infrared", "gruneisen_parameter": 1.35, "slope_cm-1_per_GPa": 1.4, "kinetic_energy_and_motion": "Hf 72%, O 16%"}, {"frequency_cm-1": 207, "symmetry": "Au", "allowed_in": "infrared", "gruneisen_parameter": 1.57, "slope_cm-1_per_GPa": 1.6, "kinetic_energy_and_motion": "Hf 68%, Sr 24%"}, {"frequency_cm-1": 211, "symmetry": "Ag", "allowed_in": "Raman", "gruneisen_parameter": 1.31, "slope_cm-1_per_GPa": 1.4, "kinetic_energy_and_motion": "O 57%, Hf 34%"}, {"frequency_cm-1": 224, "symmetry": "Ag", "allowed_in": "Raman", "gruneisen_parameter": 1.84, "slope_cm-1_per_GPa": 2.1, "kinetic_energy_and_motion": "Hf 49%, O 48%"}, {"frequency_cm-1": 253, "symmetry": "Au", "allowed_in": "infrared", "gruneisen_parameter": 1.9, "slope_cm-1_per_GPa": 2.4, "kinetic_energy_and_motion": "O 82%, Hf 18%"}, {"frequency_cm-1": 267, "symmetry": "Eu", "allowed_in": "infrared", "gruneisen_parameter": 1.86, "slope_cm-1_per_GPa": 2.5, "kinetic_energy_and_motion": "O 84%, Hf 16%"}, {"frequency_cm-1": 273, "symmetry": "Eg", "allowed_in": "Raman", "gruneisen_parameter": 1.67, "slope_cm-1_per_GPa": 2.3, "kinetic_energy_and_motion": "O 93%; stretches Hf–O"}, {"frequency_cm-1": 296, "symmetry": "Au", "allowed_in": "infrared", "gruneisen_parameter": 1.46, "slope_cm-1_per_GPa": 2.2, "kinetic_energy_and_motion": "O 96%"}, {"frequency_cm-1": 301, "symmetry": "Eu", "allowed_in": "infrared", "gruneisen_parameter": 2.0, "slope_cm-1_per_GPa": 3.0, "kinetic_energy_and_motion": "O 82%, Hf 17%"}, {"frequency_cm-1": 304, "symmetry": "Eg", "allowed_in": "Raman", "gruneisen_parameter": 1.37, "slope_cm-1_per_GPa": 2.1, "kinetic_energy_and_motion": "O 93%"}, {"frequency_cm-1": 314, "symmetry": "Ag", "allowed_in": "Raman", "gruneisen_parameter": 1.35, "slope_cm-1_per_GPa": 2.1, "kinetic_energy_and_motion": "O 93%"}, {"frequency_cm-1": 329, "symmetry": "Eu", "allowed_in": "infrared", "gruneisen_parameter": 1.29, "slope_cm-1_per_GPa": 2.1, "kinetic_energy_and_motion": "O 92%"}, {"frequency_cm-1": 332, "symmetry": "Au", "allowed_in": "infrared", "gruneisen_parameter": 1.66, "slope_cm-1_per_GPa": 2.8, "kinetic_energy_and_motion": "O 79%, Hf 21%"}, {"frequency_cm-1": 375, "symmetry": "Eu", "allowed_in": "infrared", "gruneisen_parameter": 1.99, "slope_cm-1_per_GPa": 3.8, "kinetic_energy_and_motion": "O 92%; stretches Hf–O"}, {"frequency_cm-1": 377, "symmetry": "Eg", "allowed_in": "Raman", "gruneisen_parameter": 1.23, "slope_cm-1_per_GPa": 2.4, "kinetic_energy_and_motion": "O 96%"}, {"frequency_cm-1": 388, "symmetry": "Ag", "allowed_in": "Raman", "gruneisen_parameter": 1.39, "slope_cm-1_per_GPa": 2.7, "kinetic_energy_and_motion": "O 99%"}, {"frequency_cm-1": 389, "symmetry": "Eg", "allowed_in": "Raman", "gruneisen_parameter": 1.35, "slope_cm-1_per_GPa": 2.7, "kinetic_energy_and_motion": "O 96%; stretches Hf–O"}, {"frequency_cm-1": 395, "symmetry": "Au", "allowed_in": "infrared", "gruneisen_parameter": 1.36, "slope_cm-1_per_GPa": 2.7, "kinetic_energy_and_motion": "O 95%; stretches Hf–O"}, {"frequency_cm-1": 399, "symmetry": "Ag", "allowed_in": "Raman", "gruneisen_parameter": 1.27, "slope_cm-1_per_GPa": 2.6, "kinetic_energy_and_motion": "O 92%"}, {"frequency_cm-1": 446, "symmetry": "Au", "allowed_in": "infrared", "gruneisen_parameter": 1.18, "slope_cm-1_per_GPa": 2.7, "kinetic_energy_and_motion": "O 95%"}, {"frequency_cm-1": 451, "symmetry": "Eu", "allowed_in": "infrared", "gruneisen_parameter": 1.29, "slope_cm-1_per_GPa": 3.0, "kinetic_energy_and_motion": "O 99%; stretches Hf–O"}, {"frequency_cm-1": 473, "symmetry": "Au", "allowed_in": "infrared", "gruneisen_parameter": 1.24, "slope_cm-1_per_GPa": 3.0, "kinetic_energy_and_motion": "O 100%"}, {"frequency_cm-1": 477, "symmetry": "Ag", "allowed_in": "Raman", "gruneisen_parameter": 0.98, "slope_cm-1_per_GPa": 2.4, "kinetic_energy_and_motion": "O 100%; stretches Hf–O"}, {"frequency_cm-1": 485, "symmetry": "Eg", "allowed_in": "Raman", "gruneisen_parameter": 1.67, "slope_cm-1_per_GPa": 4.1, "kinetic_energy_and_motion": "O 98%; stretches Hf–O"}, {"frequency_cm-1": 495, "symmetry": "Ag", "allowed_in": "Raman", "gruneisen_parameter": 0.97, "slope_cm-1_per_GPa": 2.4, "kinetic_energy_and_motion": "O 92%"}, {"frequency_cm-1": 525, "symmetry": "Au", "allowed_in": "infrared", "gruneisen_parameter": 1.4, "slope_cm-1_per_GPa": 3.7, "kinetic_energy_and_motion": "O 100%; stretches Hf–O"}, {"frequency_cm-1": 562, "symmetry": "Eu", "allowed_in": "infrared", "gruneisen_parameter": 1.72, "slope_cm-1_per_GPa": 4.9, "kinetic_energy_and_motion": "O 99%; stretches Hf–O"}, {"frequency_cm-1": 578, "symmetry": "Eg", "allowed_in": "Raman", "gruneisen_parameter": 1.78, "slope_cm-1_per_GPa": 5.2, "kinetic_energy_and_motion": "O 99%; stretches Hf–O"}, {"frequency_cm-1": 597, "symmetry": "Ag", "allowed_in": "Raman", "gruneisen_parameter": 1.35, "slope_cm-1_per_GPa": 4.1, "kinetic_energy_and_motion": "O 100%; stretches Hf–O"}, {"frequency_cm-1": 602, "symmetry": "Eu", "allowed_in": "infrared", "gruneisen_parameter": 1.38, "slope_cm-1_per_GPa": 4.2, "kinetic_energy_and_motion": "O 99%; stretches Hf–O"}, {"frequency_cm-1": 609, "symmetry": "Eg", "allowed_in": "Raman", "gruneisen_parameter": 1.42, "slope_cm-1_per_GPa": 4.4, "kinetic_energy_and_motion": "O 99%; stretches Hf–O"}, {"frequency_cm-1": 641, "symmetry": "Au", "allowed_in": "infrared", "gruneisen_parameter": 1.14, "slope_cm-1_per_GPa": 3.7, "kinetic_energy_and_motion": "O 97%; stretches Hf–O"}, {"frequency_cm-1": 720, "symmetry": "Eu", "allowed_in": "infrared", "gruneisen_parameter": 1.25, "slope_cm-1_per_GPa": 4.5, "kinetic_energy_and_motion": "O 100%; stretches Hf–O"}, {"frequency_cm-1": 737, "symmetry": "Eg", "allowed_in": "Raman", "gruneisen_parameter": 1.18, "slope_cm-1_per_GPa": 4.4, "kinetic_energy_and_motion": "O 100%; stretches Hf–O"}, {"frequency_cm-1": 788, "symmetry": "Ag", "allowed_in": "Raman", "gruneisen_parameter": 1.23, "slope_cm-1_per_GPa": 4.9, "kinetic_energy_and_motion": "O 98%; stretches Hf–O"}], "bulk_modulus_GPa": 198, "percent_change_of_axes_for_1_percent_of_volume": {"a": 0.34, "c": 0.32}}, "structure": {"cell": {"a": 6.376, "c": 26.664}, "sites": [["Sr", "6c", 0, 0, 0.3337], ["Hf", "3a", 0, 0, 0], ["Hf", "18f", 0.0022, 0.3703, 0.8848], ["O", "6c", 0, 0, 0.2362], ["O", "6c", 0, 0, 0.4296], ["O", "18f", 0.0053, 0.2785, 0.9574], ["O", "18f", 0.0129, 0.2864, 0.1367]], "relaxed_in": "r²SCAN", "starting_structure": "a calculated one from the Materials Project"}, "ground_state": {"method": "r²SCAN", "program": "dft", "energy_above_hull_meV_per_atom": 4, "magnetic_order": "none"}, "notes_on_the_results": {"notes": ["A separate calculation of its harmonic spectrum, by frozen waves, found no imaginary mode at its own wavevectors."]}, "run_times": {"this_property": ["r²SCAN relaxation in a fixed cell, 5 runs (25 atoms, 196 k-points): from 21 s (2 steps) to 36 s (5 steps) on 16 vCPUs (AMD EPYC), summing to 2.4 min.", "r²SCAN DFPT Γ-point phonons with their ground state, 3 runs (25 atoms, 32 k-points): 48 to 60 s each on 16 vCPUs (AMD EPYC), summing to 2.6 min.", "Together these used 81 vCPU-minutes."]}}